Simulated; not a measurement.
{"formula": "K3InP2", "space_group": "Ibam", "property": "vacancy", "of": {"defect": "K vacancy", "site": ["K", "4a", 0, 0, 0.25], "charge": 0}, "method": {"name": "r²SCAN+rVV10 supercell, relaxed in a fixed cell", "program": "dft", "known_error": "In 25 pure metals the vacancy's energy was 0.3 eV from the measured one on average and up to 1.1 eV off, and five vacancies other than O's in compounds with a gap were 0.2 to 1.1 eV too low; no alloy or metallic compound was checked, and of magnetic compounds only two oxides, whose O vacancies were 0.3 and 0.9 eV too high."}, "notes": ["It is in a supercell of 60 atoms that repeats every 13.0 Å.", "In the compound the chemical potential of K is at most its element's, and wherever it is lower, the vacancy costs less by as much.", "This functional tends to spread holes that may really be localised, with a distortion and a deep level, and no starting structure was made to localise a single one.", "Only the neutral defect was calculated, though in a crystal with a gap a charged one may cost less.", "An element's sites are numbered in the order in which the structure lists them.", "The remaining notes are on the crystal's structure and ground state.", "The gap in r²SCAN+rVV10 is typically 20 to 30% too narrow, by our tests."], "values": {"formation_energy_with_its_atom_put_in_its_element_eV": 1.8, "the_same_with_no_atom_moved_eV": 2.09, "element_as": "bcc K (space group Im-3m)", "change_of_net_moment_muB": 1.0}, "structure": {"cell": {"a": 7.57, "b": 14.45, "c": 6.755}, "sites": [["K", "4a", 0, 0, 0.25], ["K", "8j", 0.207, 0.3174, 0], ["In", "4b", 0.5, 0, 0.25], ["P", "8j", 0.1905, 0.5982, 0]], "relaxed_in": "r²SCAN+rVV10", "starting_structure": "a calculated one from the Materials Project"}, "ground_state": {"method": "r²SCAN+rVV10", "program": "dft", "energy_above_hull_meV_per_atom": 0, "magnetic_order": "none"}, "notes_on_the_results": {"notes": ["Of the sites that DFT relaxed, the cheapest is K1.", "Relaxing moves the nearest atoms: 4 P by 0.10 Å outwards on average; 6 K by 0.18 to 0.35 Å inwards; 2 In by 0.07 Å outwards.", "The crystal's gap in r²SCAN+rVV10 is 1.24 eV, and the vacancy leaves 1.0 holes in the valence band or near it.", "A learned potential (PET-OMat) gave DFT its first guesses, and found no other low minimum by pushing the atoms around this vacancy. From the undistorted crystal, DFT reached the same energy. Also relaxed: K2, 0.20 eV higher (its largest move is K's 0.57 Å)."]}, "run_times": {"this_property": ["The learned potential PET-OMat, relaxations of a supercell with a vacancy (59 atoms, 2 defect positions): 47 s on 16 vCPUs (Intel Xeon).", "r²SCAN+rVV10 relaxation in a fixed cell, 9 runs (4 k-points): from 22 s (59 atoms, 5 steps) to 2.3 min (59 atoms, spin-polarised, 5 steps) on 16 vCPUs, summing to 8.9 min.", "r²SCAN+rVV10 single point, 11 runs (59 atoms, spin-polarised): from 39 s to 88 s (both of those: 4 k-points) on 16 vCPUs (Intel Xeon), summing to 11 min.", "r²SCAN+rVV10 single point, 2 runs (12 atoms): 12 s (20 k-points) and 16 s (40 k-points) on 4 vCPUs (Intel Xeon).", "Together these used 5.5 vCPU-hours.", "Its runs, timed or not, include those on the perfect crystal, but not any shared ones behind its element's energy."]}}